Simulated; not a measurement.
{"formula": "Ag4HfSe4", "space_group": "I-42m", "property": "electronic permittivity and Born charges", "method": {"name": "HSE06 perturbation theory, with the ions held, on the structure from r²SCAN+rVV10", "program": "dft", "known_error": "In our tests of HSE06 on 19 crystals without moments, the electronic permittivity was typically 2% from the measured one, and at worst 35% too low."}, "notes": ["The indices and the reflectance, at normal incidence, hold well below the gap and above the vibrations, and the polarisability is by Clausius and Mossotti's relation. A single permittivity is a mean over directions, and the single index and the reflectance follow from the mean electronic permittivity. The principal indices are listed lowest first, and the birefringence is their spread.", "Tensors have x along a and y in the plane of a and b, and a Born tensor is that of the atom at its site's listed position, with a row for each direction of the field. An element's sites are numbered in the structure's order.", "The structure's stability wasn't tested in HSE06.", "The values leave out spin–orbit coupling.", "The remaining notes are on the crystal's structure and ground state.", "r²SCAN+rVV10 puts Cu's and Ag's filled d levels too high, so such a compound's gap is typically 0.6 to 1.1 eV too narrow, and can close."], "caution": "Some of these results are doubtful; see the notes after them.", "structure": {"cell": {"a": 6.243, "c": 11.747}, "sites": [["Ag", "4c", 0, 0.5, 0], ["Ag", "4e", 0, 0, 0.2668], ["Hf", "2a", 0, 0, 0], ["Se", "8i", 0.2349, 0.2349, 0.125]], "relaxed_in": "r²SCAN+rVV10", "starting_structure": "a calculated one from the Alexandria database"}, "values": {"electronic_permittivity": 6.14, "refractive_index": 2.48, "principal_refractive_indices": [2.447, 2.494, 2.494], "birefringence": 0.047, "reflectance_below_the_gap": 0.181, "electronic_polarisability_Å3_per_formula_unit": 34.5, "electronic_permittivity_tensor": [[6.22, 0, 0], [0, 6.22, 0], [0, 0, 5.99]], "born_charges_e": [{"site": "Ag1", "mean": 0.73, "tensor": [[0.75, 0, 0], [0, 0.7, 0], [0, 0, 0.73]]}, {"site": "Ag2", "mean": 1.14, "tensor": [[1.16, -0.24, 0], [-0.24, 1.16, 0], [0, 0, 1.11]]}, {"site": "Hf", "mean": 2.33, "tensor": [[2.37, 0, 0], [0, 2.37, 0], [0, 0, 2.26]]}, {"site": "Se", "mean": -1.52, "tensor": [[-1.53, -0.55, -0.6], [-0.55, -1.53, -0.6], [-0.53, -0.53, -1.48]]}]}, "ground_state": {"method": "r²SCAN+rVV10", "program": "dft", "energy_above_hull_meV_per_atom": 95, "magnetic_order": "none"}, "notes_on_the_results": {"notes": ["Those differ slightly, which adds to the error of any difference between the runs, and can by itself fail a check.", "The field's first k-mesh was too coarse, so HSE06's response is from a finer one.", "Where the gap without exact exchange is narrow or closed, as it is here, HSE06's electronic permittivity can be far off."]}, "run_times": {"this_property": ["HSE06 single point (9 atoms, 16 k-points): 7 s on 16 vCPUs (AMD EPYC).", "HSE06 DFPT permittivity and Born charges with their ground state (9 atoms, 16 k-points): 5.0 min on 16 vCPUs (Intel Xeon).", "r²SCAN DFPT permittivity and Born charges with their ground state (9 atoms, 16 k-points): 2.1 min on 4 vCPUs (Intel Xeon).", "r²SCAN DFPT permittivity and Born charges with their ground state (9 atoms, 75 k-points, further k-points of its own for the field's response): 24 s on 16 vCPUs (AMD EPYC).", "HSE06 DFPT permittivity and Born charges with their ground state (9 atoms, 75 k-points, further k-points of its own for the field's response): 2.5 min on 32 vCPUs (Intel Xeon).", "Together these used 2.9 vCPU-hours."]}}